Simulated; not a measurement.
{"formula": "Ag2GeF6", "space_group": "P2_1/c", "property": "relaxed structure and formation energy", "method": {"name": "r²SCAN", "program": "dft", "known_error": "On oxides and halides in our tests, it missed measured formation enthalpies by 0.07 eV per atom and volumes by 1% on average. Its competing phases and elements may have used any of our builds. Put on one zero, their energies agreed within 0.13 meV per atom in nine of ten, but about one magnetic run in fifty ended in another state."}, "notes": ["A learned potential took the relaxation's first steps, and DFT finished it. No distortion of lower symmetry was looked for, except any that an order of spins or orbitals brings, so the crystal may be unstable against one.", "The hull is built from a list of measured and predicted phases of these elements, in the same method. Most of those were relaxed by a learned potential and then loosely by DFT, which in a few left the potential's cell as it was.", "In our tests the cohesive energies of 22 transition metals missed by 0.4 eV per atom on average, and a compound carries its elements' errors in proportion.", "A label such as F1 counts that element's sites, in the structure's order.", "The formation energy is relative to fcc Ag, diamond Ge and F₂ molecules.", "r²SCAN puts Cu's and Ag's filled d levels too high, so such a compound's gap is typically 1 to 2 eV too narrow, and can close."], "caution": "Some of these results are doubtful; see the notes after them.", "values": {"formation_energy_eV_per_atom": -2.054, "energy_above_hull_meV_per_atom": 0, "cohesive_energy_eV_per_atom": 3.71, "band_gap_eV": 2.42, "gap_is_direct": true, "least_direct_gap_eV": 2.42, "density_g_per_cm3": 5.57, "volume_Å3_per_atom": 13.33, "magnetic_order": "none", "dimensions_of_bonding": 3, "is_polar": false, "nearest_neighbours_Å": {"Ge–F": 1.8, "Ag–F": 2.49}, "neighbours": {"Ag": "8 F at 2.49 to 2.79 Å and 1 Ag at 2.95 Å [1 more F at 3.00 Å]", "Ge": "6 F (4 at 1.80 and 2 at 1.82 Å) [GeF₆ octahedron]", "F1": "1 Ge at 1.80 Å and 3 Ag (1 at 2.55, 1 at 2.65 and 1 at 2.79 Å)", "F2": "1 Ge at 1.80 Å and 2 Ag at 2.51 and 2.63 Å", "F3": "1 Ge at 1.82 Å and 3 Ag (1 at 2.49, 1 at 2.53 and 1 at 2.58 Å)"}, "shortest_distances_of_other_pairs_Å": {"Ag–Ge": 3.34}, "lowest_mixture_of_other_formulas": [{"formula": "Ag3GeF7", "space_group": "Cm", "share_of_atoms": 0.611, "formation_energy_eV_per_atom": -1.865, "structure_is_from": "Alexandria"}, {"formula": "AgGeF5", "space_group": "C2/c", "share_of_atoms": 0.389, "formation_energy_eV_per_atom": -2.251, "structure_is_from": "Alexandria"}], "energy_above_that_mixture_meV_per_atom": -39}, "structure": {"cell": {"a": 5.421, "b": 7.122, "c": 7.275, "beta": 121.33}, "sites": [["Ag", "4e", 0.2906, 0.061, 0.6703], ["Ge", "2a", 0, 0, 0], ["F", "4e", 0.2015, 0.716, 0.5627], ["F", "4e", 0.1409, 0.0374, 0.2821], ["F", "4e", 0.308, 0.1254, 1.0257]], "relaxed_in": "r²SCAN", "before_relaxation": {"source": "a calculated one from the Alexandria database", "space_group": "P2_1/c", "cell": {"a": 5.892, "b": 7.395, "c": 7.345, "beta": 124.66}, "sites": [["Ag", "4e", 0.3012, 0.0692, 0.6558], ["Ge", "2a", 0, 0, 0], ["F", "4e", 0.1495, 0.7263, 0.5408], ["F", "4e", 0.2358, 0.0412, 0.2982], ["F", "4e", 0.2677, 0.0935, 0.9707]]}}, "notes_on_the_results": {"notes": ["The crystal's relaxation moved far from the starting structure.", "Through its 8 F, Ag shares a face with 1 Ag, edges with 3 Ag and 3 Ge, and corners with 4 Ag and 2 Ge. Through its 6 F, Ge shares edges with 6 Ag, and corners with 4 Ag.", "Another structure of this formula, one from Alexandria in space group P2_1/c too but with its atoms arranged differently, lies 6 meV per atom above the crystal.", "No moments survive from a start with parallel spins.", "The band gap is direct, at Γ. The valence bands are as high at a point near k = (0.26, 0, −0.2), to within 0.01 eV. Here k is in the reciprocal axes of the conventional cell."]}, "run_times": {"relaxation_and_ground_state": ["The learned potential PET-MAD, first guess at the structure, which DFT may not use (18 atoms): 16 s on 4 vCPUs (AMD EPYC).", "r²SCAN single point (18 atoms, 40 k-points, spin-polarised): 16 s on 4 vCPUs (AMD EPYC).", "r²SCAN relaxation, 2 runs (18 atoms): 10 s (160 k-points, 2 steps) and 14 s (40 k-points, 10 steps) on 16 vCPUs (AMD EPYC).", "r²SCAN single point with band energies (18 atoms, 40 k-points, bands at 96 k-points): 10 s on 16 vCPUs (AMD EPYC).", "r²SCAN single point with band energies (18 atoms, 40 k-points, bands at 16 k-points): 13 s on 4 vCPUs (AMD EPYC).", "Together these used 12 vCPU-minutes."]}}